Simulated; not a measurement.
{"formula": "Co2Ga2Ge", "space_group": "P-3m1", "property": "band gap", "method": {"name": "HSE06, without phonons or spin–orbit coupling", "program": "dft", "known_error": "In our tests HSE06 closed several narrow gaps, of up to 0.3 eV, and an optical one of 0.75 eV. A zero can also be false where the real crystal has a lower symmetry."}, "notes": ["The remaining notes are on the crystal's structure and ground state.", "r²SCAN puts the magnetic metals Cr, Fe and Co too low in energy beside many of their compounds, so one that has been made can seem unstable, most of all where that element is among its competing phases."], "values": {"band_gap_eV": 0.0}, "structure": {"cell": {"a": 3.952, "c": 4.909}, "sites": [["Co", "2d", "1/3", "2/3", 0.137], ["Ga", "2d", "1/3", "2/3", 0.6334], ["Ge", "1a", 0, 0, 0]], "relaxed_in": "r²SCAN", "starting_structure": "a calculated one from the Alexandria database"}, "ground_state": {"method": "r²SCAN", "program": "dft", "energy_above_hull_meV_per_atom": 16, "band_gap_eV": 0.0, "magnetic_order": "none"}, "run_times": {"this_property": ["HSE06 single point with band energies (5 atoms, 288 k-points, bands at 2 k-points): 36 s on 16 vCPUs (AMD EPYC)."]}}